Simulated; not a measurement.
{"formula": "CuAlTeS", "space_group": "Cc", "property": "lattice thermal conductivity", "of": {"temperature_K": 300}, "method": {"name": "the phonons' Boltzmann equation with three-phonon, four-phonon and isotope scattering, and wave-like tunnelling between branches, on forces from r²SCAN", "program": "The DFT code, phono3py 4.13 and FourPhonon 1.3, with our own scripts for the force constants", "known_error": "In our test of r²SCAN near 300 K on 44 crystals that are bonded in three dimensions, it lay typically 13% above single crystals' measured values and 50% above polycrystals', and one in ten was off by a factor of 2."}, "notes": ["Te and S are ordered here on sites with like surroundings, over which a real sample may mix them at random. The conductivity is the ordered model's. Scattering by disorder is left out, so the disordered alloy's may be several times lower, above all where it mixes unlike masses.", "The conductivity is a mean over directions, for the perfect lattice as it is at 0 K, whether or not that survives to this temperature.", "The force constants were fitted to the forces in 178 randomly displaced supercells, with Born charges found by perturbation theory with r²SCAN.", "The strongest bonds set the cubic forces' share, which says little of a loosely held atom.", "The carriers' medians are weighted by the heat that each mode carries, and that of the free path needn't be the product of the other two. These medians follow whichever modes still carry the heat, so more scattering can raise them.", "Branches are counted from the lowest at each wavevector.", "The phonons' mesh has 1,458 wavevectors, and a listed mode's share of the heat is that of all its equivalent wavevectors together. The modes nearest Γ also stand for the longer waves that the mesh misses, so their shares, and those of the lowest frequencies, depend on the mesh.", "Tunnelling between branches is in the conductivity, and is left out of the shares of the heat and of the medians.", "The grains' walls are taken to scatter every phonon. The values by axis within one grain have the bulk crystal's tunnelling.", "Wavevectors q are in the reciprocal axes of the conventional cell. After ≡ comes the shortest equivalent one.", "The values leave out spin–orbit coupling.", "The remaining notes are on the crystal's structure and ground state.", "r²SCAN puts Cu's and Ag's filled d levels too high, so such a compound's gap is typically 0.6 to 1.1 eV too narrow, and can close."], "values": {"conductivity_W_per_m_K": 6.9, "conductivity_by_axis_W_per_m_K": {"a": 6.6, "b": 6.1, "c": 7.6}, "principal_conductivities_W_per_m_K": [6.1, 6.6, 7.9], "isotopically_pure_conductivity_W_per_m_K": 6.9, "conductivity_in_100_nm_grains_W_per_m_K": 2.7, "conductivity_by_axis_within_one_100_nm_grain_W_per_m_K": {"a": 2.7, "b": 2.5, "c": 2.9}, "frequency_below_which_heat_is_carried_in_100_nm_grains_cm-1": {"50%": 46, "90%": 95}, "percent_of_heat_by_the_lowest_three_branches_in_100_nm_grains": 82, "lattice_thermal_diffusivity_mm2_per_s": 4.1, "isochoric_heat_capacity_MJ_per_m3_K": 1.67, "heat_carriers": {"median_free_path_nm": 200, "median_speed_km_per_s": 2.5, "median_lifetime_ps": 68, "percent_of_heat_capacity_that_carries_half_the_heat": 0.49}, "frequency_below_which_heat_is_carried_cm-1": {"50%": 35, "90%": 58}, "percent_of_heat_by_frequency_cm-1": {"0 to 10": 2, "10 to 20": 13, "20 to 30": 25, "30 to 40": 21, "40 to 50": 19, "50 to 60": 11, "60 to 70": 2, "70 to 80": 1, "80 to 90": 1, "over 90": 4}, "percent_of_heat_by_branch": {"1": 42, "2": 32, "3": 18, "4": 1, "5": 1, "6": 1, "7 to 24": 5}, "modes_that_carry_the_most_heat": [{"branch": 1, "at": "q = (0, 1/9, 0)", "equivalent_wavevectors": 2, "frequency_cm-1": 10, "speed_km_per_s": 2.1, "lifetime_ps": 800, "percent_of_heat": 2.4}, {"branch": 1, "at": "q = (1/9, 0, −1/9)", "equivalent_wavevectors": 2, "frequency_cm-1": 13, "speed_km_per_s": 2.4, "lifetime_ps": 420, "percent_of_heat": 2.2}, {"branch": 1, "at": "q = (1/9, 1/9, 0)", "equivalent_wavevectors": 4, "frequency_cm-1": 18, "speed_km_per_s": 3.0, "lifetime_ps": 170, "percent_of_heat": 2.2}, {"branch": 2, "at": "q = (0, 1/9, 1/9)", "equivalent_wavevectors": 4, "frequency_cm-1": 22, "speed_km_per_s": 2.7, "lifetime_ps": 180, "percent_of_heat": 1.9}, {"branch": 3, "at": "q = (1/9, 1/9, −1/9)", "equivalent_wavevectors": 4, "frequency_cm-1": 36, "speed_km_per_s": 4.5, "lifetime_ps": 63, "percent_of_heat": 1.9}, {"branch": 1, "at": "q = (1/9, 1/9, −1/9)", "equivalent_wavevectors": 4, "frequency_cm-1": 17, "speed_km_per_s": 2.9, "lifetime_ps": 150, "percent_of_heat": 1.9}, {"branch": 3, "at": "q = (1/9, 1/9, 0)", "equivalent_wavevectors": 4, "frequency_cm-1": 35, "speed_km_per_s": 4.7, "lifetime_ps": 58, "percent_of_heat": 1.8}, {"branch": 3, "at": "q = (1/9, 0, 0)", "equivalent_wavevectors": 2, "frequency_cm-1": 29, "speed_km_per_s": 5.1, "lifetime_ps": 76, "percent_of_heat": 1.8}], "heat_capacity_weighted_anharmonic_linewidth_percent_of_frequency": 2.2, "cubic_forces_at_classical_thermal_displacements_percent_of_harmonic": 20, "four_phonon_percent_of_heat_carrying_phonons_scattering": 11, "tunnelling_percent_of_conductivity": 1}, "structure": {"cell": {"a": 8.003, "b": 8.001, "c": 6.83, "beta": 124.73}, "sites": [["Cu", "4a", 0, 0.1511, 0], ["Al", "4a", 0.0449, 0.3941, 0.4986], ["Te", "4a", 0.148, 0.121, 0.7497], ["S", "4a", 0.15, 0.3788, 0.249]], "relaxed_in": "r²SCAN", "starting_structure": "a calculated one from the Open Quantum Materials Database"}, "ground_state": {"method": "r²SCAN", "program": "dft", "energy_above_hull_meV_per_atom": 45, "magnetic_order": "none"}, "notes_on_the_results": {"notes": ["The direction of the lowest principal value lies along b.", "The conductivity would be 13% higher without four-phonon scattering, and unchanged in the relaxation-time approximation.", "Our own correction for the longest sound waves, which phono3py's mesh samples poorly, gives 14% of the conductivity.", "By the fitted force constants, the lowest optical mode at Γ is 72 cm⁻¹, moving the atoms mostly along b, with 58% of its kinetic energy on Cu and 31% on Te; and the lowest mode of the waves that double the cell, at the zone-boundary point q = (1, 0, 0) ≡ (0, 1, 0), is 54 cm⁻¹, moving the atoms mostly along c, with 55% of its kinetic energy on Te and 42% on Cu.", "A separate calculation of its harmonic spectrum, by frozen waves, found no imaginary mode at its own wavevectors."]}, "run_times": {"this_property": ["Drawing of randomly displaced supercells: 2 s on 4 vCPUs (AMD EPYC).", "r²SCAN single point, 66 runs: from 8 s (40 atoms, 2×2×2 k-mesh) to 19 s (40 atoms, 12 k-points) on 16 vCPUs, summing to 13 min.", "r²SCAN single point, 116 runs: from 13 s (24 atoms, 9 k-points) to 34 s (32 atoms, 12 k-points) on 4 vCPUs (AMD EPYC), summing to 44 min.", "r²SCAN DFPT permittivity and Born charges with their ground state (8 atoms, 80 k-points, 288-point k-mesh for the density and further k-points of its own for the field's response): 57 s on 16 vCPUs (AMD EPYC).", "phono3py and FourPhonon, phonon Boltzmann transport with three-phonon scattering and randomly sampled four-phonon processes, after a fit of force constants to given forces (8 atoms, 1,458 three-phonon q-points): 5.3 min on 16 vCPUs (AMD EPYC).", "Together these used 8.1 vCPU-hours."]}}